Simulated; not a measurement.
{"formula": "TiCu3", "space_group": "Pmmn", "property": "phonon-limited electrical resistivity", "method": {"name": "Harmonic phonons and their coupling to the electrons by linear response in r²SCAN, without spin–orbit coupling, and then the Boltzmann equation, whose result our own script scales to the converged plasma energy", "program": "dft", "known_error": "In our tests it gave 0.35 to 1.6 times the measured resistivities of 37 compounds, and typically 0.85 times."}, "notes": ["The mesh of phonons stands for a supercell 13 Å wide. The electrons' smearing of 0.4 eV, with which the phonons were calculated, can hide a weak charge-density wave. For the sums over the Fermi surface, the phonons and their coupling were interpolated onto a much denser mesh.", "The resistivity that is given without an axis is the inverse of the conductivity's mean over directions, the mean free path is a mean too, and the plasma energy a root mean square.", "Spin fluctuations are left out, and if they are strong here they would add to the resistivity.", "In our tests on 20 superconductors, λ in r²SCAN was typically 1.5 times the value inferred from experiment."], "caution": "Some of these results are doubtful; see the notes after them.", "structure": {"origin_choice": 2, "cell": {"a": 4.274, "b": 5.375, "c": 4.389}, "sites": [["Ti", "2a", 0.25, 0.25, 0.1598], ["Cu", "2b", 0.25, 0.75, 0.1818], ["Cu", "4e", 0.25, 0.5035, 0.6667]], "relaxed_in": "r²SCAN", "starting_structure": "a calculated one from the Materials Project"}, "values": {"resistivity_300K_microohm_cm": 28, "resistivity_by_axis_300K_microohm_cm": {"a": 34, "b": 19, "c": 42}, "resistivity_rise_300K_percent_per_K": 0.37, "resistivity_77K_microohm_cm": 4.2, "resistivity_of_8nm_wire_along_best_of_three_axes_300K_microohm_cm": 27, "current_weighted_mean_free_path_300K_nm": 4.5, "drude_lifetime_300K_fs": 12, "electronic_thermal_conductivity_by_wiedemann_franz_300K_W_per_m_K": 26, "plasma_energy_eV": 3.8, "plasma_energy_by_axis_eV": {"a": 3.4, "b": 4.7, "c": 3.1}, "root_mean_square_fermi_speed_1e6_m_per_s": 0.33, "states_of_both_spins_at_fermi_level_per_eV_per_atom": 0.64, "electron_phonon_coupling_lambda": 0.34, "transport_electron_phonon_coupling": 0.37, "phonon_energy_below_which_half_of_the_transport_coupling_lies_meV": 17, "phonon_energy_below_which_half_of_the_resistivity_at_77K_lies_meV": 14}, "ground_state": {"method": "r²SCAN", "program": "dft", "energy_above_hull_meV_per_atom": 7, "magnetic_order": "none"}, "notes_on_the_results": {"notes": ["In μΩ cm, the resistivity is 1207 times the transport coupling, λ_tr, over the square of the plasma energy in eV, times 0.95 for how fully 300 K excites the phonons, and times 0.98 for the rest: the current favours the states that scatter least, and the bands change within kT of the Fermi level. The rise with temperature and the value at 77 K are by Ziman's formula, which at 77 K lay 10 to 80% above the full Boltzmann equation in our tests.", "The wire is a square one along b, the best of three directions at right angles, whose walls scatter every electron diffusely. Wires in other directions may differ: in our two tests on cubic metals, they gave up to 7% more in NiAl, and about twice as much in ReO₃.", "The mean free path isn't scaled to the converged plasma energy, and its convergence with the mesh for the Fermi surface wasn't checked. With an eighth of the points on the mesh for the Fermi surface, the resistivity comes out within 1%, and the wire's differs by 1%. The full mesh's density of states is within 3% of the converged one. The phonons' own mesh wasn't refined. The phonons were calculated directly at none of the wavevectors that would double the primitive cell, so an instability there could be missed."]}, "run_times": {"this_property": ["r²SCAN single point, 2 runs (8 atoms): 7 s (96 k-points) and 24 s (882 k-points) on 4 vCPUs (AMD EPYC).", "r²SCAN relaxation (8 atoms, 360 k-points, 4 steps): 7 s on 16 vCPUs (AMD EPYC).", "r²SCAN DFPT electron–phonon coupling with its ground state, Boltzmann resistivity and Eliashberg equations (8 atoms, 9×9×9 k-mesh, 3×3×3 q-mesh, 20×20×20 fine k- and q-mesh): 16 min on 60 vCPUs (Intel Xeon).", "Together these used 16 vCPU-hours."]}}